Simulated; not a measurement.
{"formula": "C24H44N2O4", "space_group": "P-1", "property": "spin–orbit splittings at the band edges", "method": {"name": "r²SCAN with spin–orbit coupling", "program": "dft", "known_error": "In our tests on 11 semiconductors with no atom heavier than tellurium, r²SCAN's split-off energies were typically 5% under the measured ones (in Carrier and Wei, arXiv:cond-mat/0403409), while its gaps are usually too narrow, and its spin splittings have had only one test against measurement (Sakano et al., arXiv:1205.3005)."}, "notes": ["The bands, and so the gap, were made self-consistent with spin–orbit coupling, with no atom moved.", "The crystal has an inversion, which with time reversal keeps every level twofold, so no band's spins are split.", "Coordinates of k are in the reciprocal axes of the conventional cell.", "The remaining notes are on the crystal's structure and ground state.", "In a crystal of molecules, the gap in r²SCAN+rVV10 was typically 35 to 45% narrower than by G₀W₀ in our tests."], "structure": {"cell": {"a": 5.391, "b": 6.756, "c": 17.218, "alpha": 77.04, "beta": 81.94, "gamma": 75.21}, "sites": [["C", "2i", 0.0462, 0.3076, 0.485], ["C", "2i", 0.1206, 0.6541, 0.2567], ["C", "2i", 0.1341, 0.44, 0.2397], ["C", "2i", 0.1267, 0.2579, 0.6952], ["C", "2i", 0.1278, 0.0437, 0.6812], ["C", "2i", 0.1516, 0.2399, 0.9534], ["C", "2i", 0.184, 0.6067, 0.4747], ["C", "2i", 0.3722, 0.3622, 0.1857], ["C", "2i", 0.3615, 0.9447, 0.6328], ["C", "2i", 0.3843, 0.1469, 0.1699], ["C", "2i", 0.3851, 0.1481, 0.9011], ["C", "2i", 0.3859, 0.9339, 0.8862], ["H", "2i", 0.0267, 0.7406, 0.074], ["H", "2i", 0.0423, 0.9526, 0.3479], ["H", "2i", 0.0391, 0.5541, 0.7885], ["H", "2i", 0.0877, 0.1527, 0.4714], ["H", "2i", 0.1397, 0.7643, 0.2], ["H", "2i", 0.1289, 0.3271, 0.2963], ["H", "2i", 0.1126, 0.934, 0.7382], ["H", "2i", 0.1508, 0.3647, 0.6382], ["H", "2i", 0.137, 0.1391, 0.0123], ["H", "2i", 0.1605, 0.3931, 0.9622], ["H", "2i", 0.2064, 0.1519, 0.1445], ["H", "2i", 0.2062, 0.9423, 0.8611], ["H", "2i", 0.2871, 0.6459, 0.2885], ["H", "2i", 0.2933, 0.2473, 0.7269], ["H", "2i", 0.3314, 0.6942, 0.4532], ["H", "2i", 0.3746, 0.4736, 0.1285], ["H", "2i", 0.3856, 0.0352, 0.227], ["H", "2i", 0.3961, 0.2559, 0.8435], ["H", "2i", 0.3861, 0.8219, 0.9433], ["H", "2i", 0.4385, 0.8631, 0.0717], ["H", "2i", 0.4544, 0.6409, 0.7869], ["H", "2i", 0.4876, 0.3038, 0.4099], ["O", "2i", 0.3491, 0.7593, 0.6223], ["O", "2i", 0.4561, 0.9763, 0.394], ["N", "2i", 0.2284, 0.4144, 0.4601]], "relaxed_in": "r²SCAN+rVV10", "starting_structure": "a measured one from the Crystallography Open Database"}, "values": {"r²SCAN_gap_without_the_coupling_eV": 3.45, "r²SCAN_gap_with_the_coupling_eV": 3.45, "valence_top_at": "zone-boundary point k = (0.5, 0, 0.5)", "conduction_bottom_at": "zone-boundary point k = (0, 0.5, 0.5)", "valence_spin_splitting_meV": 0, "valence_spin_splitting_coefficient_α_eV_Å": 0, "conduction_spin_splitting_meV": 0, "conduction_spin_splitting_coefficient_α_eV_Å": 0}, "ground_state": {"method": "r²SCAN+rVV10", "program": "dft", "energy_above_hull_meV_per_atom": 87, "magnetic_order": "none"}, "notes_on_the_results": {"notes": ["Without the coupling, neither edge is a threefold level that lies clear of the other bands, so no split-off energy is given.", "The remaining notes are on the crystal's structure and ground state.", "Its volume ends 9% smaller than in the measured structure from which it began. The calculation leaves out thermal and zero-point expansion."]}, "run_times": {"this_property": ["r²SCAN single point, 2 runs (74 atoms): 7 s (18 k-points) and 17 s (70 k-points) on 16 vCPUs (AMD EPYC).", "r²SCAN single point with band energies, 2 runs (74 atoms, 18 k-points): 17 s (bands at 44 k-points) and 24 s (bands at 67 k-points) on 16 vCPUs (AMD EPYC).", "r²SCAN+SOC single point with band energies (74 atoms, 18 k-points, with a search for the band edges over many further k-points): 25 s on 16 vCPUs (AMD EPYC).", "Together these used 24 vCPU-minutes."]}}